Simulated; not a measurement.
{"subject": "Segregation of Si in place of Ni to the coincidence interface of NiAl(110) with Ta-terminated WC-type TaN(0001)", "series": ["Guests in place of Ni at the coincidence interface of NiAl(110) with Ta-terminated WC-type TaN(0001), in which the guest changes", "Si in place of Ni at the interfaces of NiAl (CsCl type), in which the other material or the faces that meet changes"], "method": "Plane-wave PAW r²SCAN, at a cutoff of 510 eV, with no spin–orbit coupling, zero-point energy or entropy. The periodic cell has 296 sites and one guest for every 1.51 nm² of the interface, 11.8 Å from its images. Its size is fixed, and its second interface, whose atoms are held, is 12.5 Å away across the NiAl. The learned potential PET-MAD proposed forms at the interface from 104 starts. r²SCAN relaxed 8 of those forms, mostly the likeliest to be lowest. The perfect crystal, in a cell of 128 sites, was searched likewise. Throughout, the perfect crystal included, the guest replaces one Ni atom. It may prefer another sort of site, which isn't compared here. A guest beside a vacancy wasn't tried, and a large one may lie lower there. Nor was it tried on the sites of the TaN or inside that, where it may lie lower. Relaxations ran to 0.015 eV/Å, looser than the program's default, on 3 k-points with a Gaussian smearing of 0.25 eV. Each energy is a single point on 17 k-points, at a smearing of 0.15 eV, with a search for lower electronic states, extrapolated to no smearing. In those the program solves a few k-points and interpolates to the rest, which isn't its default, and the search's trials take a coarser mesh. The other cells' meshes are about as dense. The other methods are such single points on r²SCAN's lowest structures, scaled to their own volume of NiAl: PBEsol (480 eV, lengths × 0.9993) and RPBE (480 eV, lengths × 1.0186). Neighbours are an element's atoms up to 1.25 times as far as its nearest. A Bader charge is left out where the program warned that the basins are ill-defined. A segregation energy is a form's energy less that of the guest's lowest form in the perfect crystal, so a negative one means that the interface binds it. Whether the guest would dissolve or precipitate isn't tested.", "known_errors": "In our tests on 6 cases at interfaces, twice the area moved the lowest segregation energy by 0.04 eV on average (8% of the mean size, and at most 0.11 eV), and the change in the work of separation by 0.07 eV on average (8% of the mean size, and at most 0.18 eV). Harder searches on other potentials found a form over 0.05 eV lower, in the bulk or at the interface, in none of 20 random cases, and on the faces in 4 of 20. None of those tests had a compound wire or SiO2. ", "lab_check": "Too few measurements could be compared to pass or fail our segregation energies at interfaces. Against the only one, a loosely measured enthalpy at Al's interface with Al₂O₃, r²SCAN bound the guest too weakly, by 57% of the measured size.", "clean_interface": {"method": "r²SCAN", "surface_cells_of_wire_and_partner": [13, 20], "angle_between_their_shortest_lattice_vectors_deg": 16.1, "wire_strain_percent": 0, "partner_principal_strains_percent": [1.5, -0.6], "wire_thickness_A": 12.5, "partner_thickness_A": 11.0, "wire_atoms_in_a_full_layer": 26, "wire_atoms_added_at_the_interface": 0, "wires_outer_layers": [{"atoms": 26, "spacing_from_the_partners_first_layer_A": 2.31}], "pairs_across_the_interface": {"Al-N": {"shortest_A": 3.79}, "Al-Ta": {"shortest_A": 2.63, "within_3.49_A": {"pairs_per_nm2": 24.5, "mean_A": 2.92}}, "Ni-N": {"shortest_A": 3.62}, "Ni-Ta": {"shortest_A": 2.47, "within_3.53_A": {"pairs_per_nm2": 26.5, "mean_A": 2.9}}}, "work_of_separation_J_m2": 4.13, "work_of_parting_one_layer_within_the_wire_J_m2": 3.11, "found_by": "learned potentials' searches over translations and the number of the wire's formula units, with the lowest forms relaxed in r²SCAN. The orientation and termination were chosen, and the interface was kept sharp."}, "in_the_perfect_crystal": [{"form": "in place of Ni", "r²SCAN": {"site_without_the_guest": {"neighbours": "8 Al at a mean 2.48 Å and 6 Ni at a mean 2.86 Å", "Voronoi_volume_A3": 11.7}, "guest_to_neighbours_A": {"Al": [2.57, 2.57, 2.57, 2.57, 2.57, 2.57, 2.57, 2.58], "Ni": [2.82, 2.82, 2.82, 2.83, 2.83, 2.83]}, "guest_Voronoi_volume_A3": 12.6, "largest_move_of_the_host_A": 0.1, "guest_Bader_charge_e": -1.78}}], "at_the_interface": [{"form": "in place of Ni, 1.1 Å from the plane", "such_places_per_nm2": 0.66, "r²SCAN": {"site_without_the_guest": {"neighbours": "6 Al at a mean 2.55 Å, 3 Ni at a mean 2.63 Å and 3 Ta at a mean 2.88 Å", "Voronoi_volume_A3": 12.8}, "guest_to_neighbours_A": {"Ni": [2.35, 2.36], "Al": [2.54, 2.57, 2.66, 2.73, 2.89, 3.0], "Ta": [2.55, 2.64, 3.0]}, "guest_Voronoi_volume_A3": 13.4, "largest_move_of_the_host_A": 0.17, "segregation_energy_eV": -1.42}}, {"form": "in place of Ni, 1.1 Å from the plane", "such_places_per_nm2": 0.66, "r²SCAN": {"site_without_the_guest": {"neighbours": "6 Al at a mean 2.51 Å, 3 Ni at a mean 2.78 Å and 3 Ta at a mean 2.85 Å", "Voronoi_volume_A3": 12.9}, "guest_to_neighbours_A": {"Ni": [2.34, 2.89], "Al": [2.6, 2.6, 2.63, 2.65, 2.65, 2.89], "Ta": [2.6, 2.7, 2.76]}, "guest_Voronoi_volume_A3": 13.6, "largest_move_of_the_host_A": 0.15, "segregation_energy_eV": -1.37}}, {"form": "in place of Ni, 1.0 Å from the plane", "such_places_per_nm2": 0.66, "r²SCAN": {"site_without_the_guest": {"neighbours": "6 Al at a mean 2.58 Å, 3 Ni at a mean 2.66 Å and 3 Ta at a mean 2.84 Å", "Voronoi_volume_A3": 13.0}, "guest_to_neighbours_A": {"Ni": [2.36, 2.4], "Al": [2.52, 2.62, 2.69, 2.76, 2.85, 2.94], "Ta": [2.54, 2.64, 3.01]}, "guest_Voronoi_volume_A3": 13.5, "largest_move_of_the_host_A": 0.22, "segregation_energy_eV": -1.3}}, {"form": "in place of Ni, 1.0 Å from the plane", "such_places_per_nm2": 0.66, "r²SCAN": {"site_without_the_guest": {"neighbours": "6 Al at a mean 2.54 Å, 4 Ni at a mean 2.89 Å and 3 Ta at a mean 2.78 Å", "Voronoi_volume_A3": 13.1}, "guest_to_neighbours_A": {"Ni": [2.33], "Ta": [2.59, 2.67, 2.75], "Al": [2.6, 2.61, 2.64, 2.65, 2.67, 2.96]}, "guest_Voronoi_volume_A3": 13.7, "largest_move_of_the_host_A": 0.21, "segregation_energy_eV": -1.29}}, {"form": "in place of Ni, 1.0 Å from the plane", "such_places_per_nm2": 0.66, "r²SCAN": {"site_without_the_guest": {"neighbours": "6 Al at a mean 2.54 Å, 2 Ni at a mean 2.75 Å and 3 Ta at a mean 2.79 Å", "Voronoi_volume_A3": 12.9}, "guest_to_neighbours_A": {"Ni": [2.23], "Al": [2.44, 2.53, 2.62, 2.67, 2.83], "Ta": [2.44, 2.64, 2.79]}, "guest_Voronoi_volume_A3": 13.5, "largest_move_of_the_host_A": 0.21, "guest_Bader_charge_e": -1.59, "segregation_energy_eV": -1.27}}, {"form": "in place of Ni, 1.0 Å from the plane", "such_places_per_nm2": 0.66, "r²SCAN": {"site_without_the_guest": {"neighbours": "6 Al at a mean 2.51 Å, 2 Ta at a mean 2.66 Å and 3 Ni at a mean 2.88 Å", "Voronoi_volume_A3": 12.9}, "guest_off_that_site_A": 0.36, "guest_to_neighbours_A": {"Ni": [2.26], "Al": [2.44, 2.52, 2.61, 2.66, 2.78], "Ta": [2.47, 2.64, 2.81]}, "guest_Voronoi_volume_A3": 13.4, "largest_move_of_the_host_A": 0.25, "guest_Bader_charge_e": -1.74, "segregation_energy_eV": -1.25}}, {"form": "in place of Ni, 1.1 Å from the plane (the roomiest site)", "such_places_per_nm2": 0.66, "r²SCAN": {"site_without_the_guest": {"neighbours": "6 Al at a mean 2.55 Å, 3 Ta at a mean 2.85 Å and 4 Ni at a mean 2.88 Å", "Voronoi_volume_A3": 13.4}, "guest_off_that_site_A": 0.35, "guest_to_neighbours_A": {"Al": [2.47, 2.65, 2.66, 2.72, 2.76, 2.9], "Ni": [2.52, 2.81], "Ta": [2.57, 2.63, 2.86]}, "guest_Voronoi_volume_A3": 14.1, "largest_move_of_the_host_A": 0.3, "segregation_energy_eV": -1.07}}, {"form": "in place of Ni, 3.3 Å from the plane (the tightest site)", "such_places_per_nm2": 0.66, "r²SCAN": {"site_without_the_guest": {"neighbours": "8 Al at a mean 2.48 Å and 6 Ni at a mean 2.86 Å", "Voronoi_volume_A3": 11.6}, "guest_to_neighbours_A": {"Al": [2.52, 2.52, 2.54, 2.57, 2.57, 2.59, 2.64, 2.68], "Ni": [2.52, 2.55, 2.72, 2.83, 3.0]}, "guest_Voronoi_volume_A3": 12.3, "largest_move_of_the_host_A": 0.21, "segregation_energy_eV": 0.09}}], "lowest_form": {"segregation_energy_eV": {"r²SCAN": -1.42, "PBEsol": -1.41, "RPBE": -1.35}, "agreement": "The methods agree on the sign. In r²SCAN, PBEsol and RPBE the interface binds the guest. They span 0.07 eV, or 5% of the largest."}, "cohesion": {"method": "The cell is parted between its two materials by 13 Å of vacuum, with a dipole correction, and relaxed. The change in the work of separation is the guest's energy on the faces less that in its lowest form at the interface (Rice and Wang's measure), so a positive one strengthens it and a negative one embrittles it. This is ideal brittle parting, with no plasticity, and it matters only as far as the guest gathers there. r²SCAN relaxed 4 of the potential's forms on the faces. The two materials stay joined at the cell's second interface.", "lab_check": "This sort missed its lab check, of the sign of a guest's effect on adhesion. With the guest in the lowest form that counted on either face, r²SCAN (in some cases r²SCAN+rVV10) had the right sign in 12 of 13 cases where it lowers a measured adhesion, and in 6 of 11 where it raises one (3 of 11 before we found values on oxides' faces unsound, and stopped counting them). With the guest kept on the wire's face those were 9 of 13 and 9 of 11. Most of the measurements are loose, and a bare face can be far more reactive than a real one.", "doubts": ["Some of these results are doubtful; see the notes after them."], "with_the_guest_on_the_face_of_the_wire": {"form": "in place of Ni, 0.2 Å beyond the outermost plane of the face of NiAl", "r²SCAN": {"site_without_the_guest": {"neighbours": "6 Al at a mean 2.46 Å and 4 Ni at a mean 2.83 Å"}, "guest_off_that_site_A": 0.38, "guest_to_neighbours_A": {"Al": [2.59, 2.6, 2.6, 2.61, 2.72, 2.72], "Ni": [2.7, 2.75, 3.14, 3.14]}, "largest_move_of_the_host_A": 0.17, "guest_Bader_charge_e": -1.49, "change_in_work_function_eV": -0.07, "segregation_energy_eV": -1.44}, "change_in_work_of_separation_eV_per_guest": {"r²SCAN": -0.02, "PBEsol": 0.04, "RPBE": 0.1}, "at_this_coverage": {"r²SCAN": {"J_m2": 0.0, "percent_of_the_clean_work": -0.1}}, "agreement": "In RPBE it raises the work of this parting, which isn't the easiest. In r²SCAN and PBEsol the value is within 0.05 eV of zero. They span 0.12 eV, or 120% of the largest."}, "with_the_guest_on_the_face_of_the_other_material": {"form": "1.9 Å beyond the outermost plane of the face of TaN, with one Ni site left empty on the other face", "r²SCAN": {"site_without_the_guest": {"neighbours": "6 Al at a mean 2.46 Å and 4 Ni at a mean 2.83 Å"}, "guest_to_neighbours_A": {"Ta": [2.57, 2.57, 2.58], "N": [3.36]}, "largest_move_of_the_host_A": 0.13, "guest_Bader_charge_e": -0.73, "change_in_work_function_eV": 0.03, "segregation_energy_eV": -1.9}, "change_in_work_of_separation_eV_per_guest": {"r²SCAN": -0.48, "PBEsol": -0.2, "RPBE": -0.37}, "at_this_coverage": {"r²SCAN": {"J_m2": -0.05, "percent_of_the_clean_work": -1.2}}, "agreement": "The methods agree on the sign. In r²SCAN, PBEsol and RPBE it lowers the work of separation of the interface. They span 0.28 eV, or 58% of the largest."}, "notes_on_the_results": {"doubts": ["In r²SCAN, on the faces, the cell without the guest is magnetic, which may be an artefact.", "The clean NiAl parts more easily within itself, so this isn't where the joint would break, and its own atoms may also gain by staying on the other face."]}}, "structure": {"about": "The lowest form at the interface, relaxed in r²SCAN, in Å, from the guest outwards. The interface is normal to z.", "cell": [[-8.591, 8.099, 0.0], [-5.727, -12.149, 0.0], [-0.058, 0.435, 23.472]], "atoms": "Si 0.00 0.00 0.00; Ni 2.33 -0.35 -0.05; Ni -2.34 -0.18 -0.28; Al 1.65 1.82 -0.67; Ta 0.82 -1.19 2.10; Al -1.35 2.17 -0.23; Ta -1.37 0.80 2.11; Al -1.13 -2.38 -0.42; Al -1.24 -0.32 -2.41; Al 1.55 -0.35 -2.41; Ni 0.08 1.74 -2.41; Al 1.48 -2.59 -0.29; Ta 1.52 1.67 1.98; Ni 0.18 -2.46 -2.46; Ta -2.15 -1.99 2.04; N -0.87 -0.78 3.52; Ni 0.58 3.84 -0.13; Ni -2.67 1.74 -2.27; N 2.02 0.04 3.49; N -0.16 2.07 3.48; Ni -2.67 -2.28 -2.37; Ta 3.73 -0.35 2.05; Ta -0.71 3.69 2.05; Ni 3.07 1.67 -2.48; Ni 2.89 -2.40 -2.31; Ni 0.16 -0.30 -4.40; Ta 0.10 -3.96 1.98; Al -3.97 -2.04 -0.28; Al -4.18 1.62 -0.26; Al 4.37 1.29 -0.26; Ni 0.05 -4.59 -0.44; Al -1.26 3.79 -2.30; Ta -4.18 -0.01 2.04; N 1.29 -2.80 3.52; Al -4.13 -0.27 -2.27; Ni 3.15 3.52 -0.12; Al 4.20 -2.16 -0.25; Al 1.63 3.77 -2.38; Ta 2.96 -3.17 2.07; N -3.02 1.25 3.53; Al -1.32 1.71 -4.37; Ni -2.71 -4.11 -0.37; Ni -2.96 3.96 -0.17; Ta -3.49 2.88 2.07; Al 4.38 -0.39 -2.33; Al 1.58 1.71 -4.41; Ta 0.81 -1.17 4.94; Ni -2.73 -0.35 -4.35; Al -1.33 -4.37 -2.43; Al -1.27 -2.36 -4.43; Ta -1.35 0.85 4.94; Al 1.58 -2.36 -4.43; N -1.59 -3.61 3.48; N 2.71 2.88 3.49; Al 1.55 -4.47 -2.35; Ni 3.00 -0.32 -4.41; N -3.75 -1.59 3.52; Ta 1.52 1.67 4.91; Ta 2.23 4.48 2.05; Ni 2.92 -4.55 -0.17; Ta 4.41 2.53 2.11; Ta -2.06 -1.99 4.93; Al -1.17 5.60 -0.27; Ni 0.14 3.73 -4.36; Ni -5.74 -0.27 -0.14; N 4.16 -1.97 3.53; N -2.32 4.10 3.52; Ta -2.80 -4.86 1.99; N 0.55 4.89 3.49; Al -4.21 3.70 -2.26; N 4.86 0.87 3.54; Ta -5.00 -2.80 2.06; Ta 3.67 -0.35 4.94; Al 1.64 5.93 -0.30; Ta -0.63 3.69 4.93; Al 4.41 3.68 -2.31; Al -4.17 1.69 -4.30; Ni 0.23 5.78 -2.31; Ni 0.14 -4.39 -4.43; Ni -2.76 3.73 -4.27; Ta 0.09 -4.01 4.91; Al -4.13 -4.31 -2.34; Ni -5.55 -2.31 -2.26; Ni 5.81 1.61 -2.25; Al -4.16 -2.35 -4.33; N -0.87 -0.77 6.37; Ta -4.21 0.04 4.94; Al 4.47 1.68 -4.42; Ni 3.03 3.71 -4.41; Al -1.26 -0.36 -6.38; Ta 2.96 -3.19 4.94; Al -1.50 -6.41 -0.41; Al 4.41 -2.37 -4.30; Ni 0.11 1.70 -6.41; N 0.60 -5.61 3.49; Al 1.58 -0.34 -6.46; N 2.00 0.05 6.36; N -0.15 2.08 6.36; Ta -3.49 2.88 4.95; Ta -2.80 5.73 2.06; Al 1.29 -6.59 -0.35; Ni -2.77 5.74 -2.22; Ta 2.31 -6.02 2.05; Ni -2.73 -4.37 -4.43; Ta 0.06 6.52 2.05; N -5.86 0.45 3.51; Ni 2.98 -4.40 -4.34; Ni 0.03 -6.43 -2.42; N 3.44 -4.80 3.52; Ni 0.16 -2.39 -6.47; Ni 2.99 5.79 -2.44; Ta 2.23 4.50 4.92; Ta 4.38 2.48 4.94; Ni -5.61 -0.34 -4.27; N 1.28 -2.79 6.37; Ni -2.73 1.64 -6.35; Ta -0.56 -6.84 2.04; N -3.02 1.26 6.38; N -4.46 -4.42 3.49; Ni 5.86 -0.36 -4.30; Al -1.30 5.74 -4.28; Ni 3.01 1.69 -6.47; Ni -2.74 -2.37 -6.39; Al 1.57 5.75 -4.39; Ta -2.78 -4.82 4.91; Al -1.34 3.70 -6.31; Ni 2.96 -6.44 -2.27; Ni 3.03 -2.36 -6.39; N -1.58 -3.60 6.36; N 2.71 2.88 6.37; Ta -4.93 -2.80 4.94; Al 1.56 3.69 -6.40; N -3.73 -1.58 6.38; Al -4.17 -0.35 -6.33; N -2.29 -6.44 3.49; Al 4.44 -0.32 -6.38; N -6.60 -2.37 3.53; N 4.15 -1.98 6.39; Al -1.31 -6.40 -4.44; Al -1.30 -4.40 -6.46; Ni 0.27 7.91 -0.19; Al 1.56 -6.43 -4.37; N -2.30 4.10 6.38; Ta 0.80 -1.17 7.80; N -1.59 6.93 3.52; Al 1.59 -4.39 -6.43; Ta -1.34 0.86 7.80; Ni -2.56 7.57 -0.23; Ta -2.78 5.72 4.95; N 0.57 4.91 6.37; N 4.86 0.85 6.38; Ta 2.24 -6.03 4.93; Ta 1.52 1.67 7.80; Al -1.25 7.76 -2.27; Ta 0.08 6.52 4.93; Ta -2.06 -1.97 7.81; Al -4.16 3.70 -6.32; Ta -0.62 -6.83 4.92; Ni 0.10 -0.44 -8.50; N 0.57 -5.62 6.37; Ni 0.11 5.71 -6.34; Ni -0.06 -8.61 -0.15; Ta 3.66 -0.36 7.82; Al 4.45 3.71 -6.44; Ta -0.62 3.70 7.82; Al -1.33 1.61 -8.43; N -5.87 0.45 6.38; N 3.43 -4.82 6.38; Ni -2.68 -0.41 -8.30; Al 1.51 1.62 -8.47; Ta 0.09 -4.00 7.80; Ni -5.62 -2.36 -6.33; Al -4.17 -4.40 -6.37; Ni 5.88 1.68 -6.41; Ta -4.21 0.04 7.84; Al -1.34 -2.45 -8.45; Ni 0.14 7.78 -4.33; Al 1.50 -8.48 -2.27; N -4.45 -4.41 6.37; Al 1.64 -2.38 -8.47; Ta 2.95 -3.20 7.82; Ni -2.74 5.75 -6.30; Ni 3.06 -0.31 -8.47; Ta -3.50 2.88 7.83; Ta -2.09 8.57 2.06; Ni 0.14 -6.38 -6.45; Ni 0.02 3.65 -8.33; Ni 2.99 5.71 -6.43; N -0.13 -8.45 3.53; Ta 1.52 -8.85 2.06; N -0.86 -0.75 9.21; Ta 2.24 4.51 7.81; Ta 4.38 2.47 7.82; N -2.30 -6.43 6.36; N 1.98 0.06 9.21; N -0.13 2.08 9.21; Ni 0.11 -8.42 -4.33; Al -4.10 1.69 -8.37; N -6.59 -2.39 6.38; Ni -2.74 3.73 -8.30; Ni 3.01 -6.42 -6.36; N -1.58 6.93 6.39; Ta -2.77 -4.81 7.80; Ni 0.15 -4.41 -8.50; Ta -4.92 -2.79 7.82; Al -4.22 -2.41 -8.37; Ni 2.95 3.68 -8.46; N 1.27 -2.79 9.23; Al 4.47 1.74 -8.47; Al 4.47 -2.30 -8.39; N -3.01 1.27 9.25; Al -1.27 9.78 -0.26; Ni -2.82 -4.45 -8.43; Ni 3.11 -4.36 -8.41; N -1.57 -3.59 9.21; Ni -5.65 -0.33 -8.27; N 2.73 2.88 9.24; Ta -2.78 5.71 7.84; Al -1.30 7.76 -6.32; Ta -2.06 8.55 4.94; N -3.71 -1.58 9.26; Ta 2.23 -6.03 7.82; Al -1.33 5.73 -8.33; Ta 0.09 6.53 7.83; Ni 5.92 -0.29 -8.36; Al 1.53 5.65 -8.42; Ta 1.52 -8.86 4.94; N 4.13 -1.99 9.26; N -2.29 4.09 9.25; Ta -0.63 -6.84 7.81; N 4.84 0.84 9.23; N 0.59 4.92 9.25; N -0.15 -8.46 6.38; Al -1.33 -0.77 -10.48; Al 1.62 -0.36 -10.47; Al 1.53 -8.42 -6.32; Ni -0.08 1.48 -10.58; Al 1.63 -6.36 -8.44; Al -1.33 -6.43 -8.48; Ta -1.32 0.91 10.63; Al -1.32 9.79 -4.29; Ta 0.78 -1.15 10.68; N 0.55 -5.63 9.23; Ni 0.35 -2.59 -10.51; Ta 1.51 1.68 10.68; Al -4.20 -0.35 -10.08; Ni -2.62 1.35 -10.58; N 3.41 -4.83 9.26; N -5.89 0.45 9.27; Al 1.31 3.49 -10.40; Ta -1.99 -1.97 10.70; Al -1.51 3.63 -10.35; Ni 2.91 1.73 -10.59; N -4.44 -4.40 9.24; Ni 3.16 -2.23 -10.54; Ta 3.57 -0.37 10.68; Ta -0.56 3.70 10.69; Ni 0.14 7.71 -8.32; Ni -3.23 -2.43 -10.63; Al -1.46 -4.26 -10.48; Ta 0.06 -4.00 10.69; Al 4.63 -0.06 -10.43; N -2.29 -6.42 9.23; Al 1.73 -4.56 -10.46; Ta 2.92 -3.21 10.70; Ta -4.20 0.05 10.76; N -6.60 -2.40 9.24; Ta -3.49 2.86 10.71; N -1.59 6.92 9.27; Ni 0.02 5.48 -10.33; Ta -2.06 8.54 7.83; Ta 4.39 2.42 10.71; Ta 2.30 4.52 10.69; Al -4.07 3.89 -10.43; Ni 0.19 -8.38 -8.47; Ni -5.12 1.80 -10.61; Ta 1.52 -8.87 7.82; Al 4.41 3.66 -10.46; Ta -2.77 -4.78 10.67; Ta -4.90 -2.77 10.70; Ni -5.71 -2.18 -10.52; Al -4.24 -4.61 -10.44; Ni -0.01 -6.25 -10.53; Ni -2.67 6.00 -10.37; Ni 2.92 5.56 -10.56; Ni 6.11 1.86 -10.50; Ta -2.79 5.66 10.76; Ta 2.15 -6.05 10.71; N -0.16 -8.47 9.24; Ta 0.10 6.58 10.76; Ta -0.63 -6.84 10.68; Al -1.27 9.81 -8.39; Al -1.11 7.80 -10.32; Al 1.63 -8.09 -10.46; Ta -2.15 8.55 10.70; Ta 1.51 -8.93 10.66"}, "run_times": ["relaxations with the learned potential PET-MAD, which propose the guest's sites, 3 runs (128 to 296 atoms): 78 to 1,741 s each on 16 vCPUs (AMD EPYC, Intel Xeon).", "r²SCAN relaxation, 2 runs (128 atoms): 128 to 436 s each on 8 vCPUs (AMD EPYC, Intel Xeon).", "r²SCAN single point, with a search for lower electronic states, in the DFT code, 3 runs (128 to 296 atoms): 36 to 715 s each on one H200.", "r²SCAN single point, with a search for lower electronic states, in the DFT code (128 atoms): 271 s on 16 vCPUs (Intel Xeon).", "PBEsol stresses of the perfect crystal, for its lattice, in the DFT code (2 atoms): 5 s on 16 vCPUs (AMD EPYC).", "PBEsol single point, with a search for lower electronic states, in the DFT code (128 atoms): 130 s on 16 vCPUs (Intel Xeon).", "PBEsol single point, with a search for lower electronic states, in the DFT code, 3 runs (128 to 296 atoms): 19 to 63 s each on one H200.", "RPBE stresses of the perfect crystal, for its lattice, in the DFT code (2 atoms): 7 s on 16 vCPUs (AMD EPYC).", "RPBE single point, with a search for lower electronic states, in the DFT code (128 atoms): 95 s on 16 vCPUs (AMD EPYC).", "RPBE single point, with a search for lower electronic states, in the DFT code, 4 runs (128 to 296 atoms): 23 to 247 s each on one H100.", "r²SCAN relaxation, 10 runs (296 atoms): 664 to 2,346 s each on 16 vCPUs (AMD EPYC, AMD EPYC 9755, Intel Xeon, Intel Xeon 6975P-C, Intel Xeon Platinum 8259CL).", "r²SCAN single point, with a search for lower electronic states, in the DFT code, 8 runs (296 atoms): 1,701 to 9,253 s each on 32 vCPUs (AMD EPYC 9755, Intel Xeon).", "PBEsol single point, with a search for lower electronic states, in the DFT code, 3 runs (296 atoms): 44 to 108 s each on one H100.", "RPBE single point, with a search for lower electronic states, in the DFT code, 2 runs (296 atoms): 45 to 95 s each on one H200.", "r²SCAN relaxation (296 atoms): 26 s on one H200.", "r²SCAN relaxation, 4 runs (296 atoms): 25 to 34 s each on one H100.", "r²SCAN relaxation (296 atoms): 675 s on 32 vCPUs (Intel Xeon 6975P-C).", "r²SCAN single point, with a search for lower electronic states, in the DFT code, 3 runs (296 atoms): 154 to 201 s each on one H100."]}